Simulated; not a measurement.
{"formula": "CsCdCl3", "space_group": "Pm-3m", "property": "relaxed structure and formation energy", "method": {"name": "r²SCAN+rVV10", "program": "dft", "known_error": "On compounds with a large volume per atom in our tests, it missed measured formation enthalpies by 0.06 eV per atom and volumes by 1.7% on average. Its competing phases and elements may have used any of our builds. Put on one zero, their energies agreed within 0.13 meV per atom in nine of ten, but about one magnetic run in fifty ended in another state."}, "notes": ["A learned potential took the relaxation's first steps, and DFT finished it. No distortion of lower symmetry was looked for, except any that an order of spins or orbitals brings, so the crystal may be unstable against one.", "The hull is built from a list of measured and predicted phases of these elements, in the same method. Most of those were relaxed by a learned potential and then loosely by DFT, which in a few left the potential's cell as it was.", "The formation energy is relative to bcc Cs, hcp Cd and Cl₂ molecules.", "The gap of a halide in r²SCAN+rVV10 is typically 25 to 35% too narrow, by our tests."], "values": {"formation_energy_eV_per_atom": -1.864, "energy_above_hull_meV_per_atom": 0, "cohesive_energy_eV_per_atom": 3.07, "band_gap_eV": 2.5, "gap_is_direct": false, "least_direct_gap_eV": 3.08, "density_g_per_cm3": 4.11, "volume_Å3_per_atom": 28.41, "magnetic_order": "none", "dimensions_of_bonding": 3, "is_polar": false, "nearest_neighbours_Å": {"Cd–Cl": 2.61, "Cs–Cl": 3.69}, "neighbours": {"Cs": "12 Cl at 3.69 Å [CsCl₁₂ cuboctahedron]", "Cd": "6 Cl at 2.61 Å [CdCl₆ octahedron]", "Cl": "2 Cd at 2.61 Å (180° apart) and 4 Cs at 3.69 Å"}, "lowest_mixture_of_other_formulas": [{"formula": "Cs4Cd3Cl10", "space_group": "I4/mmm", "share_of_atoms": 0.85, "formation_energy_eV_per_atom": -1.925, "structure_is_from": "Alexandria"}, {"formula": "CdCl2", "space_group": "R-3m", "share_of_atoms": 0.15, "formation_energy_eV_per_atom": -1.429, "structure_is_from": "the Materials Project"}], "energy_above_that_mixture_meV_per_atom": -13}, "measured": ["Measured on CsCdCl3 (P63/mmc): density 3.96 g/cm³ (single crystal, measured density).", "Measured on CsCdCl3 (6-layer polytype, P63/mmc): formation enthalpy -873 kJ/mol (powder, 298.1 K, solution calorimetry).", "Measured on CsCdCl3 (P63/mmc): optical gap 4.75 eV (optical absorption).", "Measured: volume 28.12 Å³/atom (diffraction)."], "structure": {"cell": {"a": 5.218}, "sites": [["Cs", "1a", 0, 0, 0], ["Cd", "1b", 0.5, 0.5, 0.5], ["Cl", "3c", 0, 0.5, 0.5]], "relaxed_in": "r²SCAN+rVV10", "before_relaxation": {"source": "a calculated one from the Materials Project", "space_group": "Pm-3m", "cell": {"a": 5.264}, "sites": [["Cs", "1a", 0, 0, 0], ["Cd", "1b", 0.5, 0.5, 0.5], ["Cl", "3c", 0, 0.5, 0.5]]}}, "notes_on_the_results": {"notes": ["Through its 6 Cl, Cd shares corners with 6 Cd (Cd–Cl–Cd 180°). That count leaves out Cs.", "Another structure of this formula, a measured one (COD 2310670) in space group P6_3/mmc, is level with the crystal, and its volume is about 2% larger.", "The relaxed crystal is itself among the listed phases, one from the Materials Project, and the Materials Project or the COD lists a sample in its space group.", "No moments survive from a start with parallel spins.", "The band gap is indirect, from R to Γ. The least direct gap lies at Γ."]}, "run_times": {"relaxation_and_ground_state": ["r²SCAN+rVV10 single point, 2 runs (5 atoms): 6 s (54 k-points, spin-polarised) and 6 s (256 k-points) on 4 vCPUs (AMD EPYC).", "r²SCAN+rVV10 relaxation (5 atoms, 54 k-points, 4 steps): 7 s on 4 vCPUs (AMD EPYC).", "r²SCAN+rVV10 single point with band energies, 2 runs (5 atoms, 54 k-points): 6 s (bands at 36 k-points) and 6 s (bands at 10 k-points) on 4 vCPUs (AMD EPYC).", "Together these used 2.1 vCPU-minutes."]}}